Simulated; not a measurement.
{"formula": "SrCuZnF6", "space_group": "C2", "property": "band gap", "method": {"name": "HSE06, without phonons or spin–orbit coupling", "program": "dft", "known_error": "In our tests on 44 magnetic insulators of 3d metals, HSE06 missed the measured gap, mostly an edge of absorption, by 0.7 eV on average, and was usually too wide."}, "notes": ["The least direct gap is taken within one spin.", "Excitations within a partly filled d shell can absorb light far below this gap.", "Coordinates of k are in the reciprocal axes of the conventional cell.", "The remaining notes are on the crystal's structure and ground state.", "r²SCAN can choose the wrong magnetic order, or give one to a crystal that really has none."], "caution": "The crystal's structure or ground state is in some doubt; see the notes after the results.", "structure": {"cell": {"a": 11.26, "b": 8.674, "c": 5.538, "beta": 114.4}, "sites": [["Sr", "2a", 0, 0, 0], ["Sr", "2b", 0, 0.3994, 0.5], ["Cu", "4c", 0.2395, 0.6207, 0.1924], ["Zn", "4c", 0.2361, 0.7789, 0.6859], ["F", "4c", 0.1216, 0.1708, 0.3731], ["F", "4c", 0.1407, 0.946, 0.7758], ["F", "4c", 0.1419, 0.6079, 0.7591], ["F", "4c", 0.1428, 0.4715, 0.2769], ["F", "4c", 0.1479, 0.2478, 0.9003], ["F", "4c", 0.1503, 0.7943, 0.2823]], "relaxed_in": "r²SCAN", "starting_structure": "a calculated one from the Alexandria database"}, "values": {"band_gap_eV": 4.76, "gap_type": "indirect, but nearly direct", "valence_top_at": "zone-boundary point k = (0.5, 0.5, 0)", "conduction_bottom_at": "Γ", "least_direct_gap_eV": 4.78, "least_direct_gap_at": "Γ", "sizes_of_the_largest_moments_within_atomic_spheres_μB": {"Cu": 0.82}}, "ground_state": {"method": "r²SCAN", "program": "dft", "energy_above_hull_meV_per_atom": 33, "band_gap_eV": 1.41, "magnetic_order": "ferromagnetic", "kind_of_order_is_decided_in_this_method": false}, "notes_on_the_results": {"notes": ["Both edges belong to the minority spin.", "The remaining notes are on the crystal's structure and ground state.", "The crystal's relaxation began in space group P312 with 9 atoms in the primitive cell, and didn't keep that symmetry.", "The magnetic order is undecided, since the lowest states are too close to rank with confidence."]}, "run_times": {"this_property": ["HSE06 single point with band energies (18 atoms, 36 k-points, bands at 4 k-points, spin-polarised): 79 s on 16 vCPUs (AMD EPYC)."]}}